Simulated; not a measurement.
{"formula": "Zn3MnSe4", "space_group": "P-43m", "property": "altermagnetism and spin splitting", "method": {"name": "r²SCAN", "program": "dft", "known_error": "Its classing of a given order agreed with a second analysis for all 137 antiferromagnets in our tests, so it is as sure as the calculated order and structure."}, "notes": ["The remaining notes are on the crystal's structure and ground state.", "r²SCAN can choose the wrong magnetic order, or give one to a crystal that really has none."], "caution": "The crystal's structure or ground state is in some doubt; see the notes after the results.", "structure": {"cell": {"a": 5.735}, "sites": [["Zn", "3c", 0, 0.5, 0.5], ["Mn", "1b", 0.5, 0.5, 0.5], ["Se", "4e", 0.2447, 0.2447, 0.2447]], "relaxed_in": "r²SCAN", "starting_structure": "a calculated one from the Alexandria database"}, "values": {"is_altermagnet": false, "largest_spin_moment_within_a_sphere_μB": 4.13}, "ground_state": {"method": "r²SCAN", "program": "dft", "energy_above_hull_meV_per_atom": 123, "magnetic_order": "antiferromagnetic"}, "notes_on_the_results": {"notes": ["In the calculated order, spins are opposed in 1/3 of the Mn–Mn pairs at 5.73 Å and in 2/3 at 8.11 Å. The real crystal's pattern can be another.", "It isn't an altermagnet, since a translation takes one spin's atoms to the other's, which makes the two spins' bands the same at every k-point. None of the orders that were searched is one.", "The remaining notes are on the crystal's structure and ground state.", "Another structure of this formula, one built by analogy with a form of MgZn₃Se₄, in space group I-42m, lies 110 meV per atom below the crystal.", "Without a U, the gap in r²SCAN of a compound with moments on an open d shell can be several times too narrow."]}}